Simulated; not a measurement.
{"formula": "VAu2", "space_group": "Immm", "property": "lattice thermal conductivity", "of": {"temperature_K": 300}, "method": {"name": "the phonons' Boltzmann equation with three-phonon, four-phonon and isotope scattering but none by electrons or spins, and wave-like tunnelling between branches, on forces from r²SCAN", "program": "The DFT code, phono3py 4.13 and FourPhonon 1.3, with our own scripts for the force constants", "known_error": "In our test on six metals, against the lattice's part in published calculations that have the electrons' scattering, three came within 15% and three were about 2 to 4 times too high, and four carbides and nitrides that we checked for their high values were 4 to 9 times too high."}, "notes": ["The conductivity is a mean over directions, for the perfect lattice as it is at 0 K, whether or not that survives to this temperature.", "The force constants were fitted to the forces in 54 randomly displaced supercells, without the long-range forces of Born charges, which need a gap.", "In r²SCAN the crystal has no gap, or one of under 0.1 eV. Heat that electrons carry, which is most of a good metal's, is left out, and so is their scattering of phonons. In our test, InAs, InSb and black phosphorus, whose calculated gaps are under 0.1 eV, came within 13% of their measured conductivities. Cu, TiC and θ-TaN came within 15% of the lattice's part in published calculations that have that scattering, but W was 4 times as high. Al was about 2 to 3.5 times as high as published even without it. TiN, HfN, TaC and NbC, which were checked for their high values, were 4 to 9 times as high as published lattice parts.", "The strongest bonds set the cubic forces' share, which says little of a loosely held atom.", "The carriers' medians are weighted by the heat that each mode carries, and that of the free path needn't be the product of the other two. These medians follow whichever modes still carry the heat, so more scattering can raise them.", "Branches are counted from the lowest at each wavevector.", "The phonons' mesh has 5,586 wavevectors, and a listed mode's share of the heat is that of all its equivalent wavevectors together. The modes nearest Γ also stand for the longer waves that the mesh misses, so their shares, and those of the lowest frequencies, depend on the mesh.", "The grains' walls are taken to scatter every phonon.", "The heat capacity and the diffusivity too are the vibrations' alone.", "The supercells' electrons are smeared by 0.2 eV, which weakens any anomaly that comes from the Fermi surface.", "Wavevectors q are in the reciprocal axes of the conventional cell.", "The values leave out spin–orbit coupling.", "The remaining notes are on the crystal's structure and ground state.", "A measured crystal that otherwise matches it is reported with a distortion to a lower symmetry, which the calculated one lacks.", "r²SCAN can give a metal moments that are too large, or that the real one lacks, and can choose the wrong order.", "r²SCAN's large moments on V made several metals' volumes over 5% too large in our tests."], "caution": "Some of these results are doubtful; see the notes after them.", "values": {"conductivity_W_per_m_K": 6.9, "conductivity_by_axis_W_per_m_K": {"a": 6.1, "b": 7.3, "c": 7.4}, "isotopically_pure_conductivity_W_per_m_K": 6.9, "conductivity_in_100_nm_grains_W_per_m_K": 4.9, "lattice_thermal_diffusivity_mm2_per_s": 2.9, "isochoric_heat_capacity_MJ_per_m3_K": 2.39, "heat_carriers": {"median_free_path_nm": 27, "median_speed_km_per_s": 2.0, "median_lifetime_ps": 14, "percent_of_heat_capacity_that_carries_half_the_heat": 3.3}, "frequency_below_which_heat_is_carried_cm-1": {"50%": 49, "90%": 86}, "percent_of_heat_by_frequency_cm-1": {"0 to 20": 12, "20 to 40": 25, "40 to 60": 33, "60 to 80": 18, "80 to 100": 5, "100 to 120": 3, "over 120": 4}, "percent_of_heat_by_branch": {"1": 44, "2": 20, "3": 28, "4": 3, "5": 2, "6": 1, "7 to 9": 3}, "modes_that_carry_the_most_heat": [{"branch": 3, "at": "q = (1/21, 0, 0)", "equivalent_wavevectors": 2, "frequency_cm-1": 16, "speed_km_per_s": 3.1, "lifetime_ps": 340, "percent_of_heat": 2.5}, {"branch": 3, "at": "q = (0, 1/19, 0)", "equivalent_wavevectors": 2, "frequency_cm-1": 16, "speed_km_per_s": 3.3, "lifetime_ps": 300, "percent_of_heat": 2.5}, {"branch": 3, "at": "q = (0, 0, 1/7)", "equivalent_wavevectors": 2, "frequency_cm-1": 22, "speed_km_per_s": 3.9, "lifetime_ps": 130, "percent_of_heat": 1.7}, {"branch": 3, "at": "q = (0, 1/19, 1/7)", "equivalent_wavevectors": 4, "frequency_cm-1": 30, "speed_km_per_s": 3.9, "lifetime_ps": 56, "percent_of_heat": 1.2}, {"branch": 3, "at": "q = (1/21, 1/19, 1/7)", "equivalent_wavevectors": 8, "frequency_cm-1": 36, "speed_km_per_s": 3.9, "lifetime_ps": 24, "percent_of_heat": 0.9}, {"branch": 3, "at": "q = (1/21, 0, 1/7)", "equivalent_wavevectors": 4, "frequency_cm-1": 29, "speed_km_per_s": 3.8, "lifetime_ps": 37, "percent_of_heat": 0.7}, {"branch": 3, "at": "q = (1/21, 1/19, 2/7)", "equivalent_wavevectors": 8, "frequency_cm-1": 51, "speed_km_per_s": 3.6, "lifetime_ps": 25, "percent_of_heat": 0.6}, {"branch": 1, "at": "q = (1/21, 0, 1/7)", "equivalent_wavevectors": 4, "frequency_cm-1": 12, "speed_km_per_s": 1.7, "lifetime_ps": 130, "percent_of_heat": 0.5}], "heat_capacity_weighted_anharmonic_linewidth_percent_of_frequency": 1.1, "cubic_forces_at_classical_thermal_displacements_percent_of_harmonic": 20, "four_phonon_percent_of_heat_carrying_phonons_scattering": 15, "tunnelling_percent_of_conductivity": 0}, "structure": {"cell": {"a": 3.276, "b": 3.567, "c": 8.57}, "sites": [["V", "2a", 0, 0, 0], ["Au", "4i", 0, 0, 0.3368]], "relaxed_in": "r²SCAN", "starting_structure": "a measured one from the Crystallography Open Database"}, "ground_state": {"method": "r²SCAN", "program": "dft", "energy_above_hull_meV_per_atom": 0, "magnetic_order": "antiferromagnetic"}, "notes_on_the_results": {"notes": ["The forces are those of the antiferromagnetic state that was calculated, at 0 K. Its spins then have less symmetry than the crystal, so the fit averages the force constants over their domains, and misses the harmonic forces by 1.5%. Heat that the spins carry is left out, and so is their scattering of phonons. That scattering would lower the lattice's part, above all where the spins are disordered.", "The conductivity would be 19% higher without four-phonon scattering, and 1% higher in the relaxation-time approximation.", "Our own correction for the longest sound waves, which phono3py's mesh samples poorly, gives 6% of the conductivity.", "A separate calculation of its harmonic spectrum, by frozen waves, found no imaginary mode at its own wavevectors.", "The remaining notes are on the crystal's structure and ground state.", "The crystal's relaxation began in space group Cmcm with 6 atoms in the primitive cell, and ended within 0.03 Å of the higher symmetry of space group Immm.", "Learned potentials relaxed some other structures of this formula and put them higher, and DFT didn't calculate them, so one may still be lower."]}, "run_times": {"this_property": ["Drawing of randomly displaced supercells: 1 s on 4 vCPUs (AMD EPYC).", "r²SCAN single point, 58 runs (spin-polarised): from 59 s (36 atoms, 3×3×3 k-mesh) to 5.4 min (60 atoms, 48 k-points) on 16 vCPUs, summing to 2.3 h.", "phono3py and FourPhonon, phonon Boltzmann transport with three-phonon scattering and randomly sampled four-phonon processes, after a fit of force constants to given forces (3 atoms, 5,586 three-phonon q-points): 9.8 min on 16 vCPUs (AMD EPYC).", "Together these used 40 vCPU-hours."]}}